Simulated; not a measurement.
{"formula": "Bi4Ge3O12", "space_group": "I-43d", "property": "dielectric response", "method": {"name": "r²SCAN perturbation theory, at 0 K", "program": "dft", "known_error": "In our tests of r²SCAN on salts of Pb or Bi, without spin–orbit coupling, the static permittivity was typically 17% from the measured one and up to 68% (12 crystals), and no electronic permittivity under 10 was compared with a measurement."}, "notes": ["The indices and the reflectance, at normal incidence, hold well below the gap and above the vibrations, and the polarisability is by Clausius and Mossotti's relation.", "Tensors have x along a and y in the plane of a and b, and a Born tensor is that of the atom at its site's listed position, with a row for each direction of the field.", "The listed frequencies are harmonic, at Γ and transverse, with each degenerate set given once. Stability away from Γ wasn't calculated.", "The static permittivity is for a cell that keeps its shape, so it leaves out any part from a piezoelectric strain.", "The remaining notes are on the crystal's structure and ground state.", "With spin–orbit coupling a gap in r²SCAN is usually too narrow, so it needn't be nearer the real one than the gap without."], "caution": "The crystal's structure or ground state is in some doubt; see the notes after the results.", "values": {"static_permittivity": 15.5, "electronic_permittivity": 4.2, "ionic_permittivity": 11.3, "refractive_index": 2.05, "principal_refractive_indices": [2.048, 2.048, 2.048], "birefringence": 0.0, "reflectance_below_the_gap": 0.118, "electronic_polarisability_Å3_per_formula_unit": 36.1, "static_permittivity_tensor": [[15.5, 0, 0], [0, 15.5, 0], [0, 0, 15.5]], "electronic_permittivity_tensor": [[4.2, 0, 0], [0, 4.2, 0], [0, 0, 4.2]], "born_charges_e": [{"site": "Bi", "mean": 4.26, "tensor": [[4.26, -0.39, -0.37], [-0.37, 4.26, -0.39], [-0.39, -0.37, 4.26]]}, {"site": "Ge", "mean": 3.71, "tensor": [[3.4, 0, 0], [0, 3.86, -0.15], [0, 0.15, 3.86]]}, {"site": "O", "mean": -2.35, "tensor": [[-3.11, 0.63, -0.45], [0.06, -2.57, 0.35], [-0.59, 0.58, -1.36]]}], "infrared_active_frequencies_cm-1": [64, 98, 127, 148, 181, 238, 264, 281, 359, 390, 443, 695, 727, 779], "permittivity_that_each_adds": [1.18, 0.03, 0.03, 4.71, 1.59, 0.04, 0.0, 0.54, 1.78, 0.44, 0.01, 0.35, 0.57, 0.0], "other_optical_frequencies_cm-1": [50, 71, 78, 90, 91, 95, 120, 125, 142, 147, 163, 200, 214, 233, 243, 254, 265, 294, 357, 364, 378, 391, 398, 403, 450, 716, 726, 769, 796, 804, 805, 814], "highest_polar_longitudinal_frequency_cm-1": 812}, "measured": ["The measured highest Raman-active phonon that isn't an LO mode is 816 cm⁻¹, at room temperature, by Raman scattering, on a single crystal (Pylypets et al., arXiv:2410.20983, 2024).", "The measured static permittivity is 16.4, at room temperature, by dielectric measurements at varied frequency, on a single crystal (Sirdeshmukh and Reddy, Bulletin of Materials Science, 1980).", "The measured electronic permittivity is 4.33, at room temperature, by infrared reflectivity, on a single crystal (Pylypets et al., arXiv:2410.20983, 2024).", "The measured refractive index is 2.109, for light of 589 nm (quoted by Fernandez et al., Scientific Reports, 2020).", "A measured frequency includes anharmonicity, which a harmonic one leaves out, and a mode that the measurement doesn't see can lie higher.", "A static permittivity can change greatly with temperature where a phonon is soft.", "An index that is measured with visible or near-infrared light lies above its long-wavelength limit, and the more so the nearer the light is to the gap.", "Measured: electronic permittivity 4.335 (cubic eulytite, single crystal, 300 K, IR reflectivity).", "Measured: highest zone-centre phonon 816 cm⁻¹ (cubic eulytite, single crystal, 300 K, polarized Raman).", "Measured: refractive index 2.15 (undoped).", "Measured: refractive index 2.15 (quoted scintillator value).", "Measured: refractive index 2.07 (single crystal, at 850 nm).", "Measured: static permittivity 16 (cubic, single crystal, unclamped).", "Measured: static permittivity 16.4 (single crystal, dielectric measurement versus frequency)."], "structure": {"cell": {"a": 10.543}, "sites": [["Bi", "16c", 0.0865, 0.0865, 0.0865], ["Ge", "12a", 0.375, 0, 0.25], ["O", "48e", 0.0383, 0.1238, 0.6804]], "relaxed_in": "r²SCAN", "starting_structure": "a measured one from the Crystallography Open Database"}, "ground_state": {"method": "r²SCAN", "program": "dft", "energy_above_hull_meV_per_atom": 0, "magnetic_order": "none"}, "notes_on_the_results": {"notes": ["Of the 11.3 that the ions add to the mean permittivity, 4.71 comes from the vibration at 148 cm⁻¹ (kinetic energy 42% O, 31% Ge and 27% Bi), 1.78 from that at 359 cm⁻¹ (70% O and 28% Ge) and 1.59 from that at 181 cm⁻¹ (68% O and 28% Ge). The lowest vibration that adds 0.1 or more is at 64 cm⁻¹ (86% Bi), and adds 1.18. The polar vibrations' mean frequency, weighted by what each adds and taken over inverse squares, is 139 cm⁻¹.", "The lowest optical vibration's kinetic energy is 79% Bi and 16% O, and the highest one's 99% O.", "The remaining notes are on the crystal's structure and ground state.", "The ground state's band edges weren't searched for again with spin–orbit coupling, so its gap with that may be too wide.", "Without spin–orbit coupling, a wide gap in r²SCAN of an oxide of Bi is typically within about 10% of the measured edge of absorption."]}, "run_times": {"this_property": ["r²SCAN DFPT Γ-point phonons, permittivity and Born charges with their ground state (38 atoms, 3×3×3 k-mesh): 12 min on 16 vCPUs (Intel Xeon)."]}}